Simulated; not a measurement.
{"material": "ZrO2 with Al on 12.5% of the cation sites and compensating vacancies on 3.12% of the O sites, stress-free", "wanted": "its permittivity, stiffness and piezoelectric constants", "series": ["Fluorite oxides with 4 Al on cation sites and 2 anion vacancies, in a cell of 32 formula units, stress-free: the host changes", "ZrO2 with 2n Al on cation sites and n anion vacancies, in a cell of 32 formula units, stress-free: the number n changes", "ZrO2 with 4 X on cation sites and 2 anion vacancies, in a cell of 32 formula units, stress-free: the element X changes", "ZrO2 with 4 Al on cation sites and 2 anion vacancies, in a cell of 32 formula units, stress-free: the dopants' arrangement changes"], "method": "Plane-wave PAW DFT in our DFT code, at 0 K, in a neutral periodic cell of 32 formula units, Zr28Al4O62, with a smooth cutoff centred at 570 eV (510 in HSE06). Structures were searched with the learned potential PET-MAD, and relaxed on the forces of r²SCAN+rVV10. The cations are in one fixed quasi-random arrangement. Vacancies and guest anions are on the lowest sites that a search of each stress-free phase found. The search for the tetragonal phase leans against forms in which Hf and Zr lose their eighth bond, so such a form can lie lower. The cell's edges are relaxed and its angles held, but for the monoclinic one. Values in r²SCAN, PBEsol, LDA and HSE06 are each relaxed again in that functional, on its own lattice. Gaps are between the last filled and the first empty level on four k-points that include Γ, after a search for lower electronic states. Optical permittivities and Born charges are by perturbation theory, on k-points that our DFT code refines. The ions' harmonic response, the stiffness and the Berry phases are by finite differences on the k-point (¼, ¼, ¼), and in HSE06 on those four points.", "definitions": "Permittivities are relative and at fixed strain, stiffnesses are at fixed field, and piezoelectric constants are the proper ones. All are those of one domain, with no part from moving walls, hopping defects or a change of phase. Axes 1, 2 and 3 are x, y and z, which lie along or near each cell's a, b and c. In the polar phase a is the long axis, and c points along the polarisation as counted from the fluorite structure. The tetragonal phase has a cell like the fluorite's, and its fourfold axis is that of its largest shift, which is usually a. d33f is along c, with the plane across it clamped. A mean is a third of the trace. The effective polar frequency is that at which one vibration with all the Born charges' strength would give the ions' part of the permittivity. The shifts are means along axis 3, for a field or a strain along it, and linearity is tested only there. Coordinations are Hoppe's effective ones.", "known_errors": ["Mean errors of r²SCAN+rVV10 against measurements at room temperature, with marks that were set beforehand: monoclinic and polar fluorites' static permittivity, 17% on 4 values (mark 25%); bulk yttria-stabilised zirconia's static permittivity, 21% on 4 values (mark 20%) and 44% on 1 change with doping, which misses; doped tetragonal and cubic films' static permittivity, 41% on 6 values (mark 25%), which misses; yttria-stabilised zirconia's optical permittivity, 9% on 1 value (mark 10%).", "For HfO2 and its alloys alone, the sizes were off by these amounts: static permittivity −31 to +145% (8 values).", "For ZrO2 and its alloys alone, the sizes were off by these amounts: static permittivity −11 to +27% (6 values); optical permittivity +9% (1 value).", "Laboratories differ by up to about half on these permittivities. Stiffnesses, piezoelectric constants, strained films and uncompensated vacancies weren't checked against measurements.", "Against denser k-meshes, in one or two doped cells, the semilocal permittivities, stiffnesses and e33 moved by 0.2% at most, and the shears' e by under 2%, but the one k-point splits tetragonal HfO2's two equal principal values by up to 6%.", "In 16 polar cells VASP, along our DFT code's patterns of shifts, differed on average by 2.9% in the ions' part of ε33, 3.7% in e33 and 0.6% in C33.", "In 3 doped hafnias, the standard deviation between two or three quasi-random arrangements was 0 to 2% in the monoclinic phase's mean static permittivity, 1 to 5% in the polar one's, 18 to 39% in the tetragonal one's and 7 to 43% in e33.", "In 5 doped zirconias, the standard deviation between two or three quasi-random arrangements was 0 to 1% in the monoclinic phase's mean static permittivity, 1 to 10% in the polar one's, 2 to 7% in the tetragonal one's and 3 to 32% in e33."], "doubts": ["Some of these results are doubtful; see the notes after them."], "phases": {"polar orthorhombic (Pca2₁)": {"not_found": "It relaxed to a structure nearer to the tetragonal phase. It ended 0.34 Å rms from the pure tetragonal phase, with 3 atoms over 0.7 Å from its sites, and 23% of the way to the polar phase."}, "tetragonal (P4₂/nmc)": {"mean_static_permittivity": {"r²SCAN+rVV10": 26.5, "r²SCAN": 27.8, "PBEsol": 28.1, "LDA": 26.0, "HSE06": 27.2}, "static_permittivity's_principal_values": {"r²SCAN+rVV10": [22.1, 27.5, 30.0], "r²SCAN": [22.7, 28.9, 31.7], "PBEsol": [23.4, 28.9, 31.9], "LDA": [22.1, 26.3, 29.5], "HSE06": [22.1, 28.4, 31.2]}, "mean_optical_permittivity": {"r²SCAN+rVV10": 4.83, "r²SCAN": 4.81, "PBEsol": 5.26, "LDA": 5.24, "HSE06": 4.49}, "Hill_bulk_and_shear_moduli_GPa": {"r²SCAN+rVV10": [205, 84]}, "gap_eV": {"r²SCAN+rVV10": 4.26, "r²SCAN": 4.29, "PBEsol": 3.77, "LDA": 3.77, "HSE06": 5.48}, "lattice_constants_A": {"r²SCAN+rVV10": [5.155, 5.047, 5.078], "r²SCAN": [5.174, 5.059, 5.089], "PBEsol": [5.141, 5.039, 5.069], "LDA": [5.095, 5.002, 5.031], "HSE06": [5.158, 5.045, 5.072]}, "share_of_Hf_and_Zr_with_eight_bonds_of_those_that_vacancies_allow": {"r²SCAN+rVV10": 0.38, "r²SCAN": 0.43, "PBEsol": 0.38, "LDA": 0.38, "HSE06": 0.43}, "what_explains_them_in_r²SCAN+rVV10": {"volume_per_cation_site_A3": 33.03, "density_g_per_cm3": 5.74, "by_element": {"Al": {"coordination": 4.3, "bond_A": 1.826, "bader_charge_e": 2.58, "mean_born_charge_e": 3.19, "shift_against_O_pm_per_MV_per_cm": 0.54}, "Zr": {"coordination": 6.6, "bond_A": 2.143, "bader_charge_e": 2.69, "mean_born_charge_e": 5.29, "shift_against_O_pm_per_MV_per_cm": 1.01}, "O": {"coordination": 3.1, "bond_A": 2.087, "bader_charge_e": -1.38, "mean_born_charge_e": -2.59}}, "largest_shear_stress_that_the_held_shape_leaves_GPa": 0.9, "anions'_mean_tetragonal_shift_along_a_b_c_A": [0.28, 0.05, 0.05], "vacancies'_and_guest_anions'_sites": [{"what": "anion vacancy", "bonded_sites": ["Al", "Al", "Zr", "Zr"], "nearest_dopant_A": 2.1, "nearest_vacancy_A": 3.2}, {"what": "anion vacancy", "bonded_sites": ["Al", "Zr", "Zr", "Zr"], "nearest_dopant_A": 2.1, "nearest_vacancy_A": 3.2}], "effective_polar_frequency_per_cm": 286, "ions'_part_of_the_permittivity_33": {"linear": 24.1, "between fields of ±1 MV/cm": 24.2}}}, "monoclinic (P2₁/c)": {"mean_static_permittivity": {"r²SCAN+rVV10": 19.5, "r²SCAN": 20.5, "PBEsol": 20.1, "LDA": 18.9, "HSE06": 19.1}, "static_permittivity's_principal_values": {"r²SCAN+rVV10": [16.6, 20.4, 21.5], "r²SCAN": [17.0, 20.9, 23.7], "PBEsol": [17.2, 21.2, 21.9], "LDA": [16.3, 19.8, 20.5], "HSE06": [16.2, 20.2, 20.9]}, "mean_optical_permittivity": {"r²SCAN+rVV10": 4.67, "r²SCAN": 4.64, "PBEsol": 5.07, "LDA": 5.06, "HSE06": 4.33}, "Hill_bulk_and_shear_moduli_GPa": {"r²SCAN+rVV10": [172, 87]}, "gap_eV": {"r²SCAN+rVV10": 4.17, "r²SCAN": 4.17, "PBEsol": 3.63, "LDA": 3.64, "HSE06": 5.31}, "lattice_constants_A": {"r²SCAN+rVV10": [5.256, 5.068, 5.185], "r²SCAN": [5.281, 5.088, 5.191], "PBEsol": [5.254, 5.066, 5.175], "LDA": [5.203, 5.023, 5.14], "HSE06": [5.273, 5.084, 5.173]}, "what_explains_them_in_r²SCAN+rVV10": {"angles_deg": [90.0, 90.0, 98.9], "volume_per_cation_site_A3": 34.11, "density_g_per_cm3": 5.558, "by_element": {"Al": {"coordination": 5.3, "bond_A": 1.916, "bader_charge_e": 2.6, "mean_born_charge_e": 3.42, "shift_against_O_pm_per_MV_per_cm": 0.89}, "Zr": {"coordination": 6.5, "bond_A": 2.128, "bader_charge_e": 2.67, "mean_born_charge_e": 5.18, "shift_against_O_pm_per_MV_per_cm": 0.6}, "O": {"coordination": 3.2, "bond_A": 2.096, "bader_charge_e": -1.37, "mean_born_charge_e": -2.56}}, "largest_shear_stress_that_the_held_shape_leaves_GPa": 3.0, "vacancies'_and_guest_anions'_sites": [{"what": "anion vacancy", "bonded_sites": ["Al", "Zr", "Zr"], "nearest_dopant_A": 2.1, "nearest_vacancy_A": 5.3}, {"what": "anion vacancy", "bonded_sites": ["Al", "Zr", "Zr", "Zr"], "nearest_dopant_A": 2.2, "nearest_vacancy_A": 5.3}], "effective_polar_frequency_per_cm": 343, "ions'_part_of_the_permittivity_33": {"linear": 16.4, "between fields of ±1 MV/cm": 16.4}}}}, "changes": {"from": "ZrO2, stress-free", "the tetragonal phase's mean static permittivity": {"r²SCAN+rVV10": -22.2, "r²SCAN": -29.0, "PBEsol": -23.4, "LDA": -14.2, "HSE06": -25.1, "methods_agree_on_the_sign": "yes"}, "the monoclinic phase's mean static permittivity": {"r²SCAN+rVV10": -0.3, "r²SCAN": 0.4, "PBEsol": -0.5, "LDA": -0.6, "HSE06": -0.1, "methods_agree_on_the_sign": "no"}}, "r²SCAN+rVV10_structure_of_the_tetragonal_phase": {"cell_A": [[10.311, 0.0, 0.0], [0.0, 10.095, 0.0], [0.0, 0.0, 10.156]], "fractional_positions": {"Al": "0.0185 0.9896 0.0099; 0.2150 0.4806 0.2469; 0.5132 0.5278 0.4551; 0.4808 0.7713 0.7582", "Zr": "0.0103 0.0196 0.4923; 0.9860 0.2267 0.2250; 0.9987 0.2274 0.7629; 0.9836 0.4778 0.9913; 0.9902 0.4946 0.4997; 0.0075 0.7508 0.2560; 0.0069 0.7622 0.7614; 0.2534 0.0158 0.2514; 0.2461 0.9965 0.7544; 0.2636 0.2707 0.0335; 0.2629 0.2660 0.4991; 0.2286 0.4920 0.7732; 0.2563 0.7461 0.0137; 0.2346 0.7584 0.5009; 0.5085 0.9958 0.0171; 0.4996 0.9891 0.5083; 0.5079 0.2621 0.2574; 0.4646 0.2462 0.7622; 0.5184 0.5307 0.9633; 0.4817 0.7530 0.2619; 0.7504 0.9837 0.2485; 0.7367 0.0173 0.7494; 0.7181 0.2628 0.9766; 0.7497 0.2371 0.4840; 0.7646 0.5011 0.2374; 0.7530 0.5201 0.7380; 0.7655 0.7616 0.9890; 0.7587 0.7558 0.5164", "O": "0.1419 0.1252 0.1153; 0.1127 0.1506 0.3726; 0.1432 0.1411 0.6271; 0.0817 0.0741 0.8646; 0.1089 0.3828 0.1404; 0.1784 0.4201 0.4064; 0.0743 0.3898 0.6501; 0.1212 0.3425 0.8923; 0.1957 0.6462 0.1926; 0.0785 0.6557 0.4189; 0.1593 0.6395 0.6573; 0.1301 0.5994 0.9255; 0.1050 0.8676 0.1090; 0.1371 0.8943 0.3666; 0.1033 0.8896 0.6197; 0.1727 0.8383 0.8554; 0.3987 0.1375 0.1240; 0.3597 0.1415 0.3715; 0.3865 0.1071 0.6292; 0.3295 0.1434 0.8736; 0.3454 0.3796 0.1903; 0.4578 0.3617 0.4386; 0.3396 0.3703 0.6580; 0.3740 0.3904 0.9095; 0.4264 0.6515 0.0873; 0.3795 0.6372 0.4302; 0.3786 0.6305 0.8242; 0.3557 0.8879 0.1329; 0.3781 0.8884 0.3813; 0.3598 0.8433 0.6380; 0.4153 0.8855 0.8791; 0.6559 0.1226 0.1270; 0.6105 0.1004 0.3795; 0.6301 0.1531 0.6309; 0.5830 0.1373 0.8822; 0.5795 0.3654 0.0857; 0.6798 0.3426 0.3294; 0.6160 0.3887 0.8224; 0.6942 0.5841 0.0620; 0.5858 0.5834 0.3039; 0.6248 0.5929 0.5767; 0.6197 0.6681 0.8341; 0.6025 0.8643 0.1403; 0.6278 0.8452 0.3901; 0.5996 0.8772 0.6493; 0.6725 0.9148 0.9081; 0.9071 0.0658 0.1260; 0.8626 0.1233 0.3615; 0.8854 0.1277 0.6144; 0.8395 0.1384 0.8673; 0.8556 0.3428 0.1067; 0.9223 0.3746 0.3563; 0.8093 0.3923 0.5921; 0.8671 0.3812 0.8535; 0.9382 0.5902 0.1477; 0.8350 0.6220 0.3814; 0.8934 0.6313 0.6290; 0.8767 0.6280 0.8730; 0.8380 0.8211 0.1660; 0.8882 0.8779 0.4034; 0.8504 0.8706 0.6650; 0.9263 0.8686 0.9165"}}, "notes_on_the_results": {"doubts": ["In every method the tetragonal cell has distorted with the cell's own period, and only 38 to 43% of the Hf and Zr that could have eight bonds keep them. That can halve its permittivity."]}, "run_times": ["one phase's search with PET-MAD, and its r²SCAN+rVV10 relaxations in our DFT code, 3 runs (94 atoms): 1,793 to 3,321 s each on 4 vCPUs (AMD EPYC).", "one phase's search with PET-MAD, and its r²SCAN+rVV10 relaxations in our DFT code, 3 runs (94 atoms): 1,988 to 3,081 s each on 8 vCPUs (AMD EPYC).", "r²SCAN+rVV10 relaxations and responses to fields and strains, for 3 phases, in our DFT code (94 atoms): 1,774 s on 16 vCPUs (AMD EPYC).", "the phases relaxed again in r²SCAN, in our DFT code, with steps from PET-MAD (94 atoms): 245 s on 8 vCPUs (AMD EPYC).", "r²SCAN relaxations and responses to fields and strains, for 2 phases, in our DFT code (94 atoms): 646 s on 16 vCPUs (AMD EPYC).", "the phases relaxed again in PBEsol, in our DFT code, with steps from PET-MAD (94 atoms): 116 s on 8 vCPUs (AMD EPYC).", "PBEsol relaxations and responses to fields and strains, for 3 phases, in our DFT code (94 atoms): 713 s on 16 vCPUs (AMD EPYC).", "the phases relaxed again in LDA, in our DFT code, with steps from PET-MAD (94 atoms): 185 s on 8 vCPUs (AMD EPYC).", "LDA relaxations and responses to fields and strains, for 2 phases, in our DFT code (94 atoms): 336 s on 16 vCPUs (AMD EPYC).", "HSE06 relaxations and responses to fields and strains, for 3 phases, in our DFT code (94 atoms): 335 s on one H200."]}